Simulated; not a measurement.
{"formula": "Hf2ZrSe", "space_group": "Cmcm", "property": "plasma frequency and Fermi velocity", "method": {"name": "r²SCAN", "program": "The DFT code and BoltzTraP2 26.3.1", "known_error": "In our tests on 28 metals, its plasma frequencies missed the measured ones by 13% in the median and were mostly too high, most of all in the magnets Fe and FeSn, at 1.7 and 2.6 times the measured."}, "notes": ["BoltzTraP2 interpolated the bands from 551 irreducible k-points. The sums over the Fermi surface are at 300 K, without spin–orbit coupling. The plasma frequency is Drude's, unscreened. All electrons are taken to have one mean free path λ, which isn't calculated. Correlations that make electrons heavier are left out."], "structure": {"cell": {"a": 3.649, "b": 10.263, "c": 8.649}, "sites": [["Hf", "8f", 0, 0.136, 0.0412], ["Zr", "4c", 0, 0.4428, 0.25], ["Se", "4c", 0, 0.7276, 0.25]], "relaxed_in": "r²SCAN", "starting_structure": "a calculated one from the Alexandria database"}, "values": {"plasma_frequency_eV": 2.93, "rms_fermi_velocity_1e5_m_per_s": 3.75, "resistivity_times_mean_free_path_1e-16_ohm_m2": 22.6, "lowest_plasma_frequency_eV": 2.58, "highest_plasma_frequency_eV": 3.26, "resistivity_times_mean_free_path_along_best_axis_1e-16_ohm_m2": 18.3, "resistivity_times_mean_free_path_along_worst_axis_1e-16_ohm_m2": 30.7}, "ground_state": {"method": "r²SCAN", "program": "dft", "energy_above_hull_meV_per_atom": 80, "magnetic_order": "none"}, "notes_on_the_results": {"notes": ["The plasma frequency is 3.26 eV along a, 2.92 along b and 2.58 along c, with a root mean square of 2.93. On their own k-mesh, these sums have 0.47 states per eV and atom at the Fermi level.", "The resistivity times λ is 18.3 × 10⁻¹⁶ Ω m² along a, 22.2 along b and 30.7 along c, with a harmonic mean of 22.6."]}, "run_times": {"this_property": ["r²SCAN single point with band energies (8 atoms, 288 k-points, bands at 88 k-points): 39 s on 4 vCPUs (Intel Xeon).", "r²SCAN single point with band energies, 4 runs (8 atoms, 288 k-points): from 20 s (bands at 238 k-points) to 29 s (bands at 320 k-points) on 16 vCPUs (Intel Xeon), summing to 96 s.", "BoltzTraP2, band interpolation and Boltzmann transport, 3 runs (8 atoms, 8 bands): from 3 s (88 irreducible k-points) to 4 s (551 irreducible k-points) on 4 vCPUs (AMD EPYC), summing to 10 s.", "Together these used 29 vCPU-minutes."]}}